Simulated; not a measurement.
{"formula": "Bi6Zn3Fe4O24", "space_group": "P-1", "property": "relaxed structure and formation energy", "method": {"name": "r²SCAN+U (U = 2.5 eV on Fe)", "program": "dft", "known_error": "On oxides and halides with a U in our tests, it missed measured formation enthalpies by 0.03 eV per atom and volumes by 1% on average. Its competing phases and elements may have used any of our builds. Put on one zero, their energies agreed within 0.13 meV per atom in nine of ten, but about one magnetic run in fifty ended in another state."}, "notes": ["A learned potential took the relaxation's first steps, and DFT finished it. No distortion of lower symmetry was looked for, except any that an order of spins or orbitals brings, so the crystal may be unstable against one.", "The values with spin–orbit coupling rest on a further run, with no atom moved and the spins started along c. All the others leave it out. In our tests on four compounds of Pb, formation energies lay 0.12 eV per atom below measured enthalpies on average without the coupling, and 0.03 below with it.", "The hull is built from a list of measured and predicted phases of these elements, in the same method. Most of those were relaxed by a learned potential and then loosely by DFT, which in a few left the potential's cell as it was.", "The energies of the metals with a U, and of O₂, F₂ and Cl₂, each have a shift that is fitted to measured formation enthalpies.", "A label such as Bi1 counts that element's sites, in the structure's order.", "The formation energy is relative to rhombohedral Bi, hcp Zn, Fe's fitted energy and O₂'s fitted energy.", "In our tests on oxides, the gap in r²SCAN with a U missed measured ones by 0.5 eV on average, and was about as often too wide as too narrow.", "r²SCAN+U can choose the wrong magnetic order, or give one to a crystal that really has none."], "caution": "Some of these results are doubtful; see the notes after them.", "structure": {"cell": {"a": 6.521, "b": 7.802, "c": 11.191, "alpha": 104.64, "beta": 97.68, "gamma": 109.6}, "sites": [["Bi", "2i", 0.1026, 0.9054, 0.6058], ["Bi", "2i", 0.3636, 0.3313, 0.2298], ["Bi", "2i", 0.3697, 0.8113, 0.1917], ["Zn", "1a", 0, 0, 0], ["Zn", "2i", 0.0293, 0.4858, 0.7006], ["Fe", "2i", 0.2623, 0.3707, 0.9087], ["Fe", "2i", 0.4737, 0.7728, 0.4841], ["O", "2i", 0.0352, 0.6718, 0.1764], ["O", "2i", 0.0413, 0.2823, 0.2935], ["O", "2i", 0.1383, 0.7036, 0.464], ["O", "2i", 0.158, 0.2658, 0.0479], ["O", "2i", 0.198, 0.1134, 0.4989], ["O", "2i", 0.2565, 0.1118, 0.786], ["O", "2i", 0.2933, 0.0261, 0.1357], ["O", "2i", 0.3242, 0.5363, 0.7987], ["O", "2i", 0.3729, 0.6154, 0.302], ["O", "2i", 0.4219, 0.6213, 0.0472], ["O", "2i", 0.4709, 0.6382, 0.5972], ["O", "2i", 0.4824, 0.0085, 0.6176]], "relaxed_in": "r²SCAN+U (U = 2.5 eV on Fe)", "before_relaxation": {"source": "a calculated one from the Materials Project", "space_group": "P-1", "cell": {"a": 6.654, "b": 7.98, "c": 11.317, "alpha": 104.27, "beta": 97.91, "gamma": 109.95}, "sites": [["Bi", "2i", 0.1057, 0.9065, 0.6046], ["Bi", "2i", 0.3642, 0.332, 0.2332], ["Bi", "2i", 0.3663, 0.8085, 0.1872], ["Zn", "1a", 0, 0, 0], ["Zn", "2i", 0.0247, 0.4862, 0.7052], ["Fe", "2i", 0.2675, 0.3659, 0.9088], ["Fe", "2i", 0.4732, 0.782, 0.4819], ["O", "2i", 0.0276, 0.661, 0.1655], ["O", "2i", 0.0409, 0.2845, 0.2958], ["O", "2i", 0.1418, 0.7107, 0.4587], ["O", "2i", 0.1596, 0.2665, 0.0479], ["O", "2i", 0.1998, 0.1163, 0.5007], ["O", "2i", 0.2601, 0.1098, 0.7898], ["O", "2i", 0.289, 0.0278, 0.1348], ["O", "2i", 0.3213, 0.5139, 0.7879], ["O", "2i", 0.3599, 0.6125, 0.3006], ["O", "2i", 0.4218, 0.6239, 0.0393], ["O", "2i", 0.4658, 0.645, 0.595], ["O", "2i", 0.483, 0.0135, 0.6182]]}}, "values": {"formation_energy_eV_per_atom": -1.186, "energy_above_hull_meV_per_atom": 135, "band_gap_eV": 0.23, "gap_is_direct": false, "least_direct_gap_eV": 0.3, "density_g_per_cm3": 6.78, "volume_Å3_per_atom": 13.62, "magnetic_order": "antiferromagnetic", "kind_of_order_is_decided_in_this_method": true, "net_moment_μB_per_formula_unit": 0.0, "formation_energy_with_spin_orbit_eV_per_atom": -1.111, "band_gap_with_spin_orbit_eV": 0.26, "dimensions_of_bonding": 3, "is_polar": false, "nearest_neighbours_Å": {"Fe–O": 1.84, "Zn–O": 1.87, "Bi–O": 2.0}, "neighbours": {"Bi1, Bi2 and Bi3": "6 O at 2.00 to 2.31 Å", "Zn1": "4 O (2 at 1.87 and 2 at 2.19 Å, the nearest two 180° apart) [ZnO₄ square, uneven bonds, angles 81 to 99°]", "Zn2": "5 O (4 at 1.94 to 2.06 and 1 at 2.47 Å)", "Fe1 and Fe2": "6 O at 1.84 to 2.24 Å", "O1, O3, O4 and O8": "1 Fe at 1.92 to 2.04 Å, 1 Bi at 2.03 to 2.12 Å and 1 Zn at 1.87 to 2.06 Å", "O2 and O7": "1 Zn at 2.00 to 2.19 Å and 2 Bi at 2.11 to 2.25 Å", "O5 and O6": "1 Fe at 1.98 to 2.12 Å and 2 Bi at 2.08 to 2.27 Å", "O9": "1 Fe at 1.98 Å, 2 Bi at 2.14 and 2.20 Å and 1 Zn at 2.47 Å", "O10": "2 Fe at 2.00 and 2.03 Å and 1 Bi at 2.05 Å", "O11": "1 Fe at 1.84 Å and 1 Bi at 2.00 Å (Fe–O–Bi 140°)", "O12": "2 Fe at 2.03 and 2.24 Å and 2 Bi at 2.12 and 2.31 Å"}, "shortest_distances_of_other_pairs_Å": {"Zn–Fe": 3.09, "Bi–Zn": 3.13, "Fe–Fe": 3.14, "Bi–Fe": 3.26, "Bi–Bi": 3.44}, "lowest_mixture_of_other_formulas": [{"formula": "BiO2", "space_group": "C2/c", "share_of_atoms": 0.486, "formation_energy_eV_per_atom": -1.199, "structure_is_from": "the Materials Project"}, {"formula": "ZnFe2O4", "space_group": "Fd-3m", "share_of_atoms": 0.378, "formation_energy_eV_per_atom": -1.705, "structure_is_from": "the Materials Project"}, {"formula": "O2", "share_of_atoms": 0.081}, {"formula": "ZnO", "space_group": "P6_3mc", "share_of_atoms": 0.054, "formation_energy_eV_per_atom": -1.71, "structure_is_from": "the Materials Project"}], "energy_above_that_mixture_meV_per_atom": 135}, "notes_on_the_results": {"notes": ["Through its 6 O, Bi1 shares edges with 2 Bi and 2 Fe, and corners with 1 Bi (Bi–O–Bi 128°), 2 Zn and 2 Fe. Through its 6 O, Bi2 shares edges with 2 Zn, and corners with 3 Bi (Bi–O–Bi 126 to 135°), 1 Zn and 4 Fe. Through its 6 O, Bi3 shares edges with 1 Bi, 1 Zn and 2 Fe, and corners with 2 Bi (Bi–O–Bi 126 to 135°), 1 Zn and 3 Fe. Through its 4 O, Zn1 shares edges with 2 Bi, and corners with 2 Bi and 2 Fe. Through its 5 O, Zn2 shares edges with 2 Bi and 2 Fe, and corners with 3 Bi. Through its 6 O, Fe1 shares edges with 1 Bi, 1 Zn and 1 Fe, and corners with 5 Bi and 1 Zn. Through its 6 O, Fe2 shares edges with 3 Bi, 1 Zn and 1 Fe, and corners with 4 Bi.", "No other structure of this formula was found to lie lower.", "Occupations of the d shells' natural orbitals, out of 1 for each spin, with U = 2.5 eV on Fe: Fe1, majority 1.00, 0.99 × 2, 0.98 × 2 and minority 0.27, 0.23, 0.11, 0.10, 0.08; Fe2, majority 1.00, 0.99 × 2, 0.98 × 2 and minority 0.26, 0.23, 0.13, 0.11, 0.08.", "The electrons with a U may settle in several states, and this is the lowest that a search found in this cell.", "The band gap is indirect, from the zone-boundary point k = (0.5, 0, 0) to Γ. The least direct gap lies at Γ. Here k is in the reciprocal axes of the conventional cell.", "Spin–orbit coupling changes the gap by at most a third, and on average narrows the direct gaps by under a third of the least one, so the bands are taken not to be inverted by it. Its band edges weren't searched for again with spin–orbit coupling, so its gap with that may be too wide."]}, "run_times": {"relaxation_and_ground_state": ["The learned potential PET-OMat, first guess at the structure, which DFT may not use (37 atoms): 10 s on 4 vCPUs (AMD EPYC).", "r²SCAN+U single point, 45 runs: from 10 s (37 atoms, 12 k-points, spin-polarised, light settings) to 2.1 min (37 atoms, 90 k-points, spin-polarised) on 16 vCPUs, summing to 29 min.", "r²SCAN+U search for the lowest filling of the orbitals, 2 runs (37 atoms, 6 k-points, spin-polarised, light settings): 36 s to 3.3 min each on 4 vCPUs (AMD EPYC).", "r²SCAN+U relaxation, 2 runs (37 atoms, spin-polarised): 2.2 min (90 k-points, 7 steps) and 2.4 min (48 k-points, 5 steps) on 16 vCPUs (AMD EPYC).", "r²SCAN+U single point with band energies, 3 runs (37 atoms, spin-polarised): from 39 s (24 k-points, bands at 13 k-points) to 4.8 min (90 k-points, bands at 190 k-points) on 16 vCPUs (AMD EPYC), summing to 7.2 min.", "r²SCAN+U+SOC single point with band energies (37 atoms, 24 k-points, bands at 13 k-points): 2.5 min on 16 vCPUs (AMD EPYC).", "Together these used 12 vCPU-hours."]}}